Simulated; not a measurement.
{"material": "P-3m1 PdTe₂(0001) on I4/mcm CuAl₂(110)", "family": "joints between two conductors", "design": {"substrate": "CuAl2", "film": "PdTe2", "fit": 1}, "method": "One abrupt interface between two stoichiometric slabs in vacuum, at 0 K, with the film strained to the substrate. Indices are on the axes of each space group's standard setting. Each crystal was relaxed beforehand in r²SCAN+rVV10 in VASP. The learned potential PET-MAD ranked its faces and endings, and with D3 chose the arrangement, and but for magnetic metals and some other magnets set the film's thinning and inner displacements and each slab's far face, which DFT holds as they are. r²SCAN+rVV10 in our DFT code (PAW, 480 eV, dipole correction) relaxed up to 6 Å on each side of the interface, and the same atoms of each slab alone, for up to three pairs of endings. The values are those of the pair with the highest work of separation less the cost of its two cuts, which is the potential's less what the bare slabs gain in DFT.", "check_against_measurements": {"summary": "The works were compared with published values for 30 pairs. The 6 pairs of solid elements, whose values rest on estimated surface energies, were 0.27 J/m² off (root mean square), but the 24 of a metal on a carbide, nitride or boride, mostly measured as liquid drops and then raised by 28% (the median by which the solid metals' calculated surface energies exceed their liquids' measured surface tensions), were 1.3 J/m² too high on average, and their differences hardly beat predicting none (1.15 against 1.26 J/m²). The work functions of 41 faces, nearly all of elements, were 0.31 eV off, and 0.11 eV too low on average. Works between other compounds, and the distance, are unchecked. About a fifth of the library was added after this comparison: most of its magnets, ordered alloys and semimetals, every crystal of over 24 atoms, and those with Pr, Nd or a noble gas.", "properties": {"work of separation": {"bar": "missed, with an error in a change of 1.18 J/m², against a bar of 0.45 and 1.44 for predicting no change", "least_change_taken_as_resolved": "1.45 J/m²"}, "contact potential": {"bar": "missed, with an error in a change of 0.41 eV, against a bar of 0.30 and 0.82 for predicting no change", "least_change_taken_as_resolved": "0.45 eV"}}}, "warnings": ["Nothing tests how far the two crystals would react in time, or whether this interface could be grown. Other faces, endings or oxygen contents can give very different values."], "substrate": {"formula": "CuAl2", "space_group": "I4/mcm", "lattice_lengths_A": [5.99, 5.99, 4.791], "face": "(110)", "cells_in_the_ending": 1, "outer_planes_before_relaxing": "Al, Cu₂ at 0.8 Å, Al at 1.5 Å, Al₂ at 2.9 Å", "on_the_relaxed_bare_face": "each element's outermost atom lies at a depth of 0.0 Å for Al and 0.6 Å for Cu", "bare_work_function_eV": 4.4}, "film": {"formula": "PdTe2", "space_group": "P-3m1", "lattice_lengths_A": [4.056, 4.056, 5.169], "face": "(0001)", "cells_in_the_ending": 1, "outer_planes_before_relaxing": "Te, Pd at 1.4 Å, Te at 2.7 Å", "on_the_relaxed_bare_face": "each element's outermost atom lies at a depth of 0.0 Å for Te and 1.3 Å for Pd", "note": "The lattice lengths are the unstrained crystal's, and the bare levels the strained film's.", "bare_work_function_eV": 4.88}, "fit": "4 cells of PdTe₂(0001) on 3 of CuAl₂(110), with [2-1-10] along [1-13], in 60.9 Å² and 90 atoms; the film is strained by +4.4% and +2.3% in the plane and −4.2% along its normal", "values": {"work_of_separation_J_per_m2": 1.14, "shortest_distance_across_A": 2.64, "contact_potential_eV": 0.48}, "standard_errors": {"contact_potential_eV": 0.05, "shortest_distance_across_A": 0.01}, "definitions": {"work_of_separation_J_per_m2": "The energy to part the interface into two relaxed slabs, with the film still strained.", "shortest_distance_across_A": "The shortest distance between an atom of the substrate and one of the film.", "contact_potential_eV": "The film's work function less the substrate's, on the bare faces that join.", "standard_errors": "Rough allowances for tied endings, a field in a slab, charge in r²SCAN's bands or a semimetal's gap on the k-mesh. They aren't statistical, and leave out the method's own error."}, "search": ["the learned potential PET-MAD, with D3's dispersion, relaxed 32 placings of 2 pairs of endings, and has a work of separation of 1.21 J/m² for this one", "CuAl₂ ends, before relaxing and in one cell of its face, in Al, Cu₂ at 0.8 Å, Al at 1.5 Å, Al₂ at 2.9 Å", "PdTe₂ ends, before relaxing and in one cell of its face, in Te, Pd at 1.4 Å, Te at 2.7 Å"], "other_endings": ["in the same DFT with CuAl₂ ending in Al₂, Al at 1.3 Å, Cu₂ at 2.1 Å, Al at 2.9 Å, which ranks 0.02 J/m² behind: contact potential +0.39 eV and work of separation 1.15 J/m², with a bare work function of 4.49 eV for CuAl₂ and Te–Al nearest across (its joined cell's furthest atom, of Al, moved 0.67 Å)", "another pair of endings ties with the first, in this ranking or in the potential's alone, so its values could have come first"], "bonding": "shortest distance across 2.64 Å (Te–Al, the film's atom first); contacts within 1.17 times their covalent radii and 0.7 Å of both atoms' shortest: Te–Al 6.6 per nm² at 2.64–2.86 Å, Te–Cu 6.6 per nm² at 2.75–2.80 Å", "structure": {"cell_A": [[7.187, 4.236, 0.0], [-7.187, 4.236, 0.0], [0.0, 0.0, 40.32]], "symbols": "Al Al Al Cu Cu Al Al Al Al Cu Cu Al Al Al Al Cu Cu Al Al Al Al Cu Cu Al Al Al Al Cu Cu Al Al Al Al Cu Cu Al Al Al Al Cu Cu Al Al Al Al Cu Cu Al Al Al Al Cu Cu Al Te Pd Te Te Pd Te Te Pd Te Te Pd Te Te Pd Te Te Pd Te Te Pd Te Te Pd Te Te Pd Te Te Pd Te Te Pd Te Te Pd Te", "substrate_atoms": 54, "positions_from_the_learned_potential_A": [[-4.8, 3.5, 7.31], [2.39, 4.98, 7.31], [-0.0, 6.36, 8.56], [-3.6, 4.24, 9.45], [-5.99, 4.24, 9.44], [2.39, 6.36, 10.15], [-0.0, 7.7, 11.54], [-0.0, 5.02, 11.54], [2.4, 6.35, 12.87], [-5.99, 4.23, 13.64], [-3.59, 4.23, 13.64], [0.01, 6.36, 14.4], [-4.78, 3.48, 15.75], [2.4, 4.99, 15.76], [0.05, 6.34, 17.09], [1.2, 4.22, 17.87], [-1.19, 4.23, 17.78], [2.4, 6.34, 18.47], [4.79, 3.5, 7.31], [-2.4, 4.98, 7.31], [2.39, 2.12, 8.56], [5.98, 4.24, 9.45], [3.59, 4.24, 9.44], [-2.4, 6.36, 10.15], [2.39, 3.47, 11.54], [-4.79, 5.02, 11.54], [-2.4, 6.35, 12.87], [3.59, 4.24, 13.64], [5.99, 4.24, 13.64], [2.4, 2.12, 14.39], [4.79, 3.47, 15.73], [-2.4, 5.0, 15.73], [2.41, 2.11, 17.07], [-3.58, 4.24, 17.89], [-5.98, 4.24, 17.87], [-2.39, 6.35, 18.34], [-0.0, 3.5, 7.31], [-0.01, 0.75, 7.31], [-2.4, 2.12, 8.56], [1.19, 4.24, 9.45], [-1.2, 4.24, 9.44], [-0.01, 2.12, 10.15], [-2.4, 3.47, 11.54], [4.79, 5.02, 11.54], [-0.0, 2.12, 12.87], [-1.2, 4.23, 13.64], [1.2, 4.24, 13.64], [-2.41, 2.12, 14.41], [0.01, 3.47, 15.73], [0.01, 0.76, 15.73], [-2.45, 2.11, 17.1], [5.99, 4.22, 17.79], [3.61, 4.22, 17.87], [-0.0, 2.11, 18.32], [4.65, 4.21, 33.01], [3.47, 6.33, 31.73], [-1.31, 2.09, 30.45], [4.72, 4.21, 28.08], [3.53, 6.33, 26.79], [-1.25, 2.09, 25.5], [4.69, 4.24, 23.24], [3.51, 6.33, 21.85], [-1.17, 2.09, 20.71], [1.05, 2.09, 33.01], [-0.12, 4.21, 31.73], [2.29, 4.21, 30.45], [1.13, 2.1, 28.08], [-0.06, 4.21, 26.79], [2.34, 4.21, 25.5], [1.21, 2.09, 23.2], [-0.03, 4.19, 21.94], [2.37, 4.22, 20.37], [1.05, 6.32, 33.01], [7.06, 4.21, 31.73], [-4.9, 4.21, 30.45], [1.13, 6.33, 28.08], [7.13, 4.21, 26.79], [-4.84, 4.21, 25.5], [1.16, 6.33, 23.22], [7.16, 4.23, 21.95], [-4.81, 4.21, 20.37], [-2.54, 4.21, 33.01], [3.47, 2.09, 31.73], [-1.31, 6.32, 30.45], [-2.46, 4.21, 28.08], [3.53, 2.09, 26.79], [-1.25, 6.33, 25.5], [-2.5, 4.18, 23.24], [-3.6, 6.33, 21.9], [-1.19, 6.33, 20.72]], "relaxed_positions_A": [[-4.8, 3.5, 7.31], [2.39, 4.98, 7.31], [-0.0, 6.36, 8.56], [-3.6, 4.24, 9.45], [-5.99, 4.24, 9.44], [2.39, 6.36, 10.15], [-0.0, 7.7, 11.54], [-0.0, 5.02, 11.54], [2.4, 6.35, 12.87], [-5.99, 4.23, 13.67], [-3.59, 4.23, 13.66], [0.01, 6.35, 14.46], [-4.79, 3.48, 15.8], [2.4, 4.99, 15.8], [0.04, 6.35, 17.15], [1.2, 4.22, 17.94], [-1.2, 4.24, 17.88], [2.4, 6.35, 18.53], [4.79, 3.5, 7.31], [-2.4, 4.98, 7.31], [2.39, 2.12, 8.56], [5.98, 4.24, 9.45], [3.59, 4.24, 9.44], [-2.4, 6.36, 10.15], [2.39, 3.47, 11.54], [-4.79, 5.02, 11.54], [-2.4, 6.35, 12.87], [3.59, 4.24, 13.66], [5.99, 4.24, 13.67], [2.4, 2.12, 14.39], [4.79, 3.48, 15.78], [-2.4, 4.99, 15.78], [2.41, 2.12, 17.12], [-3.58, 4.25, 17.94], [-5.99, 4.25, 17.94], [-2.39, 6.35, 18.47], [-0.0, 3.5, 7.31], [-0.01, 0.75, 7.31], [-2.4, 2.12, 8.56], [1.19, 4.24, 9.45], [-1.2, 4.24, 9.44], [-0.01, 2.12, 10.15], [-2.4, 3.47, 11.54], [4.79, 5.02, 11.54], [0.0, 2.12, 12.87], [-1.2, 4.23, 13.67], [1.2, 4.24, 13.67], [-2.41, 2.12, 14.45], [0.01, 3.49, 15.79], [0.01, 0.74, 15.79], [-2.44, 2.12, 17.16], [5.99, 4.23, 17.88], [3.61, 4.21, 17.94], [-0.0, 2.12, 18.42], [4.66, 4.21, 33.13], [3.48, 6.33, 31.85], [-1.3, 2.09, 30.57], [4.73, 4.22, 28.2], [3.54, 6.33, 26.91], [-1.24, 2.1, 25.62], [4.67, 4.26, 23.31], [3.5, 6.33, 21.9], [-1.15, 2.1, 20.8], [1.06, 2.09, 33.13], [-0.11, 4.21, 31.85], [2.3, 4.21, 30.57], [1.14, 2.1, 28.2], [-0.05, 4.21, 26.91], [2.36, 4.21, 25.62], [1.24, 2.1, 23.29], [-0.03, 4.2, 22.06], [2.35, 4.23, 20.44], [1.06, 6.33, 33.13], [7.07, 4.21, 31.85], [-4.89, 4.21, 30.57], [1.14, 6.33, 28.2], [7.14, 4.21, 26.91], [-4.83, 4.21, 25.62], [1.17, 6.33, 23.33], [7.16, 4.23, 22.06], [-4.84, 4.21, 20.44], [-2.53, 4.21, 33.13], [3.48, 2.09, 31.85], [-1.3, 6.33, 30.57], [-2.45, 4.22, 28.2], [3.54, 2.1, 26.91], [-1.24, 6.33, 25.62], [-2.52, 4.17, 23.31], [-3.58, 6.33, 21.99], [-1.18, 6.33, 20.82]], "largest_force_eV_per_A": 0.028}, "run_times": ["structure search with the learned potential PET-MAD and D3 (90 atoms): 131 s on 16 vCPUs (Intel Xeon).", "r²SCAN+rVV10 relaxation of a slab in our DFT code, 5 runs (36 to 90 atoms): 43 to 217 s each on 16 vCPUs (Intel Xeon).", "r²SCAN+rVV10 single point of a slab in our DFT code, 5 runs (36 to 90 atoms): 69 to 459 s each on 16 vCPUs (AMD EPYC, Intel Xeon)."]}